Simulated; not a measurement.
{"formula": "C12H12Cu2N8", "space_group": "P2_1/c", "property": "effective masses", "method": {"name": "r²SCAN+rVV10 without spin–orbit coupling or phonons, as the bare bands' conductivity masses, averaged over each edge's carriers at 300 K", "program": "The DFT code and BoltzTraP2 26.3.1"}, "notes": ["A carrier's mass is the harmonic mean over directions.", "The distance to the next band is the least at one k-point, among the states within 0.1 eV of the edge.", "A density-of-states mass gives the effective density of states at 300 K, and can lie under the conductivity mass where a band isn't parabolic.", "Values are capped at 50 mₑ. A heavier mass is only rough, and the interpolation's noise can make it far too light.", "Coordinates of k are in the reciprocal axes of the conventional cell.", "The remaining notes are on the crystal's structure and ground state.", "The gap in r²SCAN+rVV10 is typically 20 to 30% too narrow, by our tests."], "caution": "Some of these results are doubtful; see the notes after them.", "structure": {"cell": {"a": 3.765, "b": 18.238, "c": 9.943, "beta": 94.16}, "sites": [["Cu", "4e", 0.1292, 0.137, 0.2881], ["C", "4e", 0.0928, 0.0074, 0.6337], ["C", "4e", 0.1673, 0.0625, 0.5425], ["C", "4e", 0.1867, 0.0162, 0.7812], ["C", "4e", 0.2035, 0.721, 0.617], ["C", "4e", 0.3493, 0.1318, 0.5881], ["C", "4e", 0.4871, 0.6525, 0.4677], ["N", "4e", 0.0723, 0.055, 0.4096], ["N", "4e", 0.0702, 0.7274, 0.1616], ["N", "4e", 0.3381, 0.6599, 0.5797], ["N", "4e", 0.3732, 0.1388, 0.1305], ["H", "4e", 0.0965, 0.069, 0.8175], ["H", "4e", 0.067, 0.5277, 0.3372], ["H", "4e", 0.1565, 0.173, 0.6165], ["H", "4e", 0.4746, 0.0137, 0.8043], ["H", "4e", 0.4941, 0.1549, 0.5068], ["H", "4e", 0.5327, 0.1226, 0.6763]], "relaxed_in": "r²SCAN+rVV10", "starting_structure": "a measured one from the Crystallography Open Database"}, "values": {"electron_mass_mₑ": 32, "electron_masses_by_direction_mₑ": {"at 6° from a": 19, "along b": 36, "at 6° from the normal to the ab plane": "over 50"}, "electron_mass_within_layers_mₑ": 33, "electron_density_of_states_mass_mₑ": 13, "effective_density_of_conduction_states_at_300_K_per_cm3": 1.1e+21, "conduction_bottom_at": "zone-boundary point k = (0.5, 0, 0)", "distance_to_the_next_conduction_band_eV": 0.0, "hole_mass_mₑ": 17, "hole_masses_by_direction_mₑ": {"at 11° from [10−1]": 9.6, "along b": 15, "at 31° from the normal to the bc plane": "over 50"}, "hole_mass_within_layers_mₑ": 12, "hole_density_of_states_mass_mₑ": 12, "effective_density_of_valence_states_at_300_K_per_cm3": 1.1e+21, "valence_top_at": "zone-boundary point k = (0.5, 0, 0)", "distance_to_the_next_valence_band_eV": 0.0}, "ground_state": {"method": "r²SCAN+rVV10", "program": "dft", "energy_above_hull_meV_per_atom": 226, "magnetic_order": "none"}, "notes_on_the_results": {"notes": ["Electrons, whose edge lies at the zone-boundary point k = (0.5, 0, 0): 18.7 mₑ at 6° from a, 35.8 along b and 91 at 6° from the normal to the ab plane, with a harmonic mean of 32.5. Within the layers the mass runs from 30.4 mₑ at 15° from [10−1] to 35.8 along b, with a harmonic mean of 32.9. Their density-of-states mass, with all bands and valleys, is 12.6 mₑ. At the edge's own wavevector, the next band lies 0.04 eV higher. Among the states within 0.1 eV of the edge, that vertical distance falls to zero.", "Holes, whose edge lies at the zone-boundary point k = (0.5, 0, 0): 9.57 mₑ at 11° from [10−1], 14.6 along b and 140 at 31° from the normal to the bc plane, with a harmonic mean of 16.6. Within the layers the mass runs from 9.63 mₑ at 15° from [10−1] to 14.6 along b, with a harmonic mean of 11.6. Their density-of-states mass, with all bands and valleys, is 12.2 mₑ. At the edge's own wavevector, the next band lies 0.06 eV lower. Among the states within 0.1 eV of the edge, that vertical distance falls to zero.", "The remaining notes are on the crystal's structure and ground state.", "Its volume ends 6% smaller than in the measured structure from which it began. The calculation leaves out thermal and zero-point expansion."], "on_the_method": {"known_error": "We have no test on bands as narrow as its electrons' and holes', whose masses depend strongly on the functional, and whose real carriers often hop as small polarons."}}, "run_times": {"this_property": ["r²SCAN+rVV10 single point with band energies, 5 runs (68 atoms, 16 k-points): from 22 s (bands at 35 k-points) to 87 s (bands at 320 k-points) on 16 vCPUs (AMD EPYC), summing to 5.0 min.", "BoltzTraP2, band interpolation and Boltzmann transport (68 atoms, 11 bands, 243 irreducible k-points): 5 s on 4 vCPUs (Intel Xeon).", "Together these used 80 vCPU-minutes."]}}